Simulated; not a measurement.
{"formula": "Hf4CuAu", "space_group": "P4/mmm", "property": "orbital make-up of the electronic states", "method": {"name": "r²SCAN, with Löwdin's projections of the states", "program": "our DFT code", "known_error": "In our tests on 61 crystals, our DFT code and VASP agreed within 0.05 eV on a centre and 1 point on a share nine times in ten, but another choice of orbitals often changes a share by 10 to 60% of itself, and typically moves a centre by 0.1 eV, or by 0.3 for an early metal's d and 0.7 for a metal's p."}, "notes": ["Our DFT code projects the states on free atoms' orbitals, made orthogonal by Löwdin's method, and our own script averages over energy, so counts and shares are approximate.", "A shell's centre is the mean energy of the middle 80% of its filled states, over all its element's atoms, and its marks are the means around their 10% and 90% points. Its count includes its share of the bonds, so a formally empty shell has one too.", "Energies are from the Fermi level, and states are counted down to −12 eV, or −17 for Hf 5d. A shell may have gaps between its marks, so its centre is a mean and needn't be a level. Weight in a distant band can pull a mark far out, and the centre too.", "Densities of states are of both spins, and are converged to about 5%, except beside narrow peaks and in dips. Those at the Fermi level are averaged over about 0.1 eV, so beside a steep edge they take in its tail.", "These states are calculated without spin–orbit coupling, which would split Au 5d and Hf 5d."], "caution": "Some of these results are doubtful; see the notes after them.", "values": {"filled_shells": {"Hf 5d": {"electrons_per_atom": 3.1, "centre_eV": -1.85, "lower_mark_eV": -4.8, "upper_mark_eV": -0.5}, "Cu 3d": {"electrons_per_atom": 9.6, "centre_eV": -3.47, "lower_mark_eV": -4.1, "upper_mark_eV": -2.5}, "Au 5d": {"electrons_per_atom": 9.5, "centre_eV": -5.41, "lower_mark_eV": -6.3, "upper_mark_eV": -3.8}}, "states_at_the_fermi_level_per_eV_per_atom": 0.48, "mean_states_per_eV_per_atom_in_ranges_from_the_fermi_level": {"−1.5 to 0 eV": 0.89, "−0.3 to 0 eV": 0.41, "0 to 0.3 eV": 0.4, "0 to 1.5 eV": 0.68}, "shares_at_the_fermi_level_percent": {"Hf 5d": 55, "Cu 3d": 2, "Au 5d": 2, "the rest": 41}, "states_at_the_fermi_level_per_eV_per_atom_of_its_element": {"Hf 5d": 0.4, "Cu 3d": 0.058, "Au 5d": 0.051}}, "structure": {"cell": {"a": 3.194, "c": 11.427}, "sites": [["Hf", "2g", 0, 0, 0.3322], ["Hf", "2h", 0.5, 0.5, 0.1505], ["Cu", "1a", 0, 0, 0], ["Au", "1d", 0.5, 0.5, 0.5]], "relaxed_in": "r²SCAN", "starting_structure": "a calculated one from the Alexandria database"}, "ground_state": {"method": "r²SCAN", "program": "our DFT code", "energy_above_hull_meV_per_atom": 2, "magnetic_order": "none"}, "notes_on_the_results": {"notes": ["Within 1.5 eV of the Fermi level the density of states, per eV and atom and averaged over about 0.1 eV, is highest (1.32) at −0.85 eV. It stays above half of that from −1.78 to −0.43 eV, which reaches beyond those 1.5 eV. Within 1.5 eV of the Fermi level it is lowest (0.35) at −0.25 eV.", "The rest of the states lies in shells that aren't named, such as most elements' outer s, or in no orbital, as between the atoms. At the Fermi level it is so large that the named shells are a poor description. Most metals' empty p shells aren't projected on, so their neighbours' counts and shares take in part of that weight."]}, "run_times": {"this_property": ["Our DFT code, r²SCAN single point with density of states (6 atoms, 363 k-points, 2,646-point k-mesh for the density of states): 56 s on 4 vCPUs (AMD EPYC)."]}}